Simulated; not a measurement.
{"formula": "Cs3Pm2DySe6", "space_group": "C2/m", "property": "relaxed structure and formation energy", "method": {"name": "r²SCAN+rVV10", "program": "our DFT code"}, "notes": ["A learned potential took the relaxation's first steps, and DFT finished it. No distortion of lower symmetry was looked for, except any that an order of spins or orbitals brings, so the crystal may be unstable against one.", "The hull is built from a list of measured and predicted phases of these elements, in the same method. Most of those were relaxed by a learned potential and then loosely by DFT, which in a few left the potential's cell as it was.", "The density takes Pm's mass number as 145.", "A label such as Cs1 counts that element's sites, in the structure's order.", "The formation energy is relative to bcc Cs, double hcp Pm, hcp Dy (taken without spin, though weak 5d moments would lower that metal by about 20 meV per atom in r²SCAN with 4f frozen) and trigonal Se.", "Our list of phases has no other structure of this formula, so none was compared.", "Pm and Dy are calculated as trivalent, with their 4f electrons held in the core, so those moments and levels are left out. Their PAW files are pslibrary's, regenerated with an added f projector that was set by agreement with VASP.", "Holding 4f in the core leaves false steps in formation energy from one lanthanide to the next. The energy above the hull mostly cancels these steps. A frozen 4f shell overstates the lanthanides' contraction. In our r²SCAN tests against measured cells, insulators' volumes were typically 2% too large with Pr or Nd and 1 to 2% too small with Dy to Tm, against 0.5% too large with Y, La or Lu.", "Promethium has no stable isotope, so this crystal is radioactive.", "The gap in r²SCAN+rVV10 is usually too narrow, but the 4f levels that are left out, above all Pr's and Tb's, can really lie inside a wide gap, and make the real one narrower still."], "structure": {"cell": {"a": 7.413, "b": 12.841, "c": 8.689, "beta": 106.53}, "sites": [["Cs", "2a", 0, 0, 0], ["Cs", "4g", 0, 0.3316, 0], ["Pm", "4h", 0, 0.1665, 0.5], ["Dy", "2d", 0, 0.5, 0.5], ["Se", "4i", 0.2368, 0, 0.6902], ["Se", "8j", 0.2263, 0.3368, 0.6893]], "relaxed_in": "r²SCAN+rVV10", "before_relaxation": {"source": "a calculated one from the Alexandria database", "space_group": "C2/m", "cell": {"a": 7.515, "b": 13.015, "c": 8.763, "beta": 106.62}, "sites": [["Cs", "2a", 0, 0, 0], ["Cs", "4g", 0, 0.3319, 0], ["Pm", "4h", 0, 0.1665, 0.5], ["Dy", "2d", 0, 0.5, 0.5], ["Se", "4i", 0.2357, 0, 0.6885], ["Se", "8j", 0.2262, 0.3364, 0.6879]]}}, "values": {"formation_energy_eV_per_atom": -2.036, "energy_above_hull_meV_per_atom": 3, "band_gap_eV": 2.08, "gap_is_direct": false, "least_direct_gap_eV": 2.45, "density_g_per_cm3": 5.55, "volume_Å3_per_atom": 33.04, "magnetic_order_without_4f_moments": "none", "dimensions_of_bonding": 3, "is_polar": false, "nearest_neighbours_Å": {"Dy–Se": 2.89, "Pm–Se": 2.95, "Cs–Se": 3.56}, "neighbours": {"Cs1": "6 Se (4 at 3.56 and 2 at 3.61 Å)", "Cs2": "6 Se (2 at 3.56, 2 at 3.57 and 2 at 3.60 Å)", "Pm": "6 Se (4 at 2.95 and 2 at 2.96 Å) [PmSe₆ octahedron, angles 85 to 94°]", "Dy": "6 Se at 2.89 Å [DySe₆ octahedron, angles 87 to 93°]", "Se1": "1 Dy at 2.89 Å, 2 Pm at 2.96 Å and 3 Cs (2 at 3.57 and 1 at 3.61 Å)", "Se2": "1 Dy at 2.89 Å, 2 Pm at 2.95 Å and 3 Cs (2 at 3.56 and 1 at 3.60 Å)"}, "lowest_mixture_of_other_formulas": [{"formula": "CsPmSe2", "space_group": "R-3m", "share_of_atoms": 0.667, "formation_energy_eV_per_atom": -2.035, "structure_is_from": "Alexandria"}, {"formula": "CsDySe2", "space_group": "P6_3/mmc", "share_of_atoms": 0.333, "formation_energy_eV_per_atom": -2.046, "structure_is_by_analogy": true}], "energy_above_that_mixture_meV_per_atom": 3}, "notes_on_the_results": {"notes": ["Through its 6 Se, Pm shares edges with 3 Pm and 3 Dy. Through its 6 Se, Dy shares edges with 6 Pm. That count leaves out Cs.", "No moments survive from a start with parallel spins.", "The band gap is indirect, from Γ to the zone-boundary point k = (0.5, 0.5, −0.5). The least direct gap lies at a point near k = (0.5, 0.39, −0.5). Here k is in the reciprocal axes of the conventional cell."], "on_the_method": {"known_error": "On compounds with a large volume per atom in our tests, it missed measured formation enthalpies by 0.06 eV per atom and volumes by 1.7% on average. Its competing phases and elements may have used any of our builds. Put on one zero, their energies agreed within 0.13 meV per atom in nine of ten, but about one magnetic run in fifty ended in another state."}}, "run_times": {"relaxation_and_ground_state": ["The learned potential PET-OMat, first guess at the structure, which DFT may not use (12 atoms): 10 s on 4 vCPUs (AMD EPYC).", "Our DFT code, r²SCAN+rVV10 single point (12 atoms, 3×3×3 k-mesh, spin-polarised): 26 s on 4 vCPUs (Intel Xeon).", "Our DFT code, r²SCAN+rVV10 single point (12 atoms, 100 k-points): 13 s on 16 vCPUs (Intel Xeon).", "Our DFT code, r²SCAN+rVV10 relaxation (12 atoms, 3×3×3 k-mesh, 4 steps): 10 s on 16 vCPUs (Intel Xeon).", "Our DFT code, r²SCAN+rVV10 single point with band energies, 3 runs (12 atoms, 3×3×3 k-mesh): from 10 s (bands at 51 k-points) to 18 s (bands at 77 k-points) on 16 vCPUs (Intel Xeon), summing to 40 s.", "Together these used 19 vCPU-minutes."]}}